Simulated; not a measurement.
{"formula": "ScTi", "space_group": "Pmmn", "property": "magnetic moments under pressure", "method": {"name": "r²SCAN, from cells of slightly less and more volume with the shape and atoms relaxed, at 0 K", "program": "dft", "known_error": "In our tests of r²SCAN on three strongly magnetic metals, the net moment's fall with pressure was within 12% of the measured one in two of them, but three times too small in YFe₂, and in 29 crystals whose d ln m/d ln V was 1 or more, another meta-GGA found no magnetic order in half, and typically differed by a factor of two in the rest."}, "notes": ["The remaining notes are on the crystal's structure and ground state.", "r²SCAN can give a metal moments that are too large, or that the real one lacks, and can choose the wrong order."], "caution": "The crystal's structure or ground state is in some doubt; see the notes after the results.", "values": {"log_moment_slope_with_log_volume": 3.42, "hydrostatic_bulk_modulus_GPa": 72.3}, "structure": {"origin_choice": 2, "cell": {"a": 3.112, "b": 4.921, "c": 10.904}, "sites": [["Sc", "2a", 0.25, 0.25, 0.0559], ["Sc", "2b", 0.25, 0.75, 0.2246], ["Ti", "2a", 0.25, 0.25, 0.5314], ["Ti", "2b", 0.25, 0.75, 0.687]], "relaxed_in": "r²SCAN", "starting_structure": "a calculated one from the Open Quantum Materials Database"}, "ground_state": {"method": "r²SCAN", "program": "dft", "energy_above_hull_meV_per_atom": 78, "magnetic_order": "antiferromagnetic"}, "notes_on_the_results": {"notes": ["With 2% less and more volume (steps of 0.02 in ln V), and the shape and atoms relaxed, in the same magnetic order, the pressure changes by +1.50 and −1.39 GPa, which is a bulk modulus of 72.3 GPa. Each 1% of volume changes a by 0.36%, b by 0.39% and c by 0.25%.", "The integral of the spin density's size, which is 0.51 μB per atom, changes by −6.90% when squeezed and by +6.79% when stretched, so d ln m/d ln V is 3.42.", "The remaining notes are on the crystal's structure and ground state.", "Another structure of this formula, one from OQMD in space group Pbcm, lies 23 meV per atom below the crystal.", "In its magnetic order, a distortion shifts atoms by up to 0.02 Å, which is averaged out in the structure that is given."]}, "run_times": {"this_property": ["r²SCAN relaxation in a fixed cell, 7 runs (16 atoms, 270 k-points, spin-polarised): from 57 s (1 step) to 3.9 min (4 steps) on 16 vCPUs (Intel Xeon), summing to 13 min."]}}